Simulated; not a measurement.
{"step": "SiH2I2* → SiHI2* + H*", "covered_by": "Cl*, 6 in the cell, or 5.7 a nm²", "face": "δ-Ni₂Si(100)", "about": "Part of a network of reactions for the thermal atomic layer deposition of Ni2Si on itself. The slab was cut from the crystal at rev-vdW-DF2's lattice (a = 5.016, b = 3.715, c = 7.040 Å), and is 6.9 Å thick, with its lowest 44% of atoms held and Ni outermost. In rev-vdW-DF2 it had the lowest surface energy, by only 1 to 3%, of 57 endings of 9 low-index faces that aren't polar, each in its smallest cell, at chemical potentials midway between those of the film's equilibria with its two neighbouring solids. In rev-vdW-DF2's tests of this slab with Cl, CO and an adatom, a finer k-mesh than the energies' moved an energy of adsorption by up to 0.007 eV (0.5%), a wider cell (where the site was the same) by 0.009 eV (0.7%), and more held layers by 0.07 eV (5.0%), where the percentages are of those energies' mean size. The film is taken to be this form of the crystal, though it may grow in another, or be amorphous.", "method": "Plane-wave PAW DFT in our DFT code. rev-vdW-DF2 made the structures and vibrations, from starts that learned potentials proposed, and r²SCAN+rVV10, optB88-vdW and RPBE are single points on those structures. optB88-vdW is close kin to rev-vdW-DF2, so their agreement shows little. RPBE has no dispersion, so it binds large fragments too weakly, to the slab and to each other. A star marks what is adsorbed. Energies are electronic, with no zero-point energy unless they say so. PET-MAD ran with D3 dispersion. The slab is Ni48Si24, with its lowest 32 atoms held, in a cell of 1.05 nm² by 25 Å, with a dipole correction. Its k-mesh is 2×2 shifted for structures and 3×3 for energies, which are extrapolated from a Gaussian smearing of 0.2 eV. Each energy had a search for lower electronic states. rev-vdW-DF2's also tested for a magnet, and the other methods have spin only where it found one. In a bond or a structure the slab's atoms are marked (s) and the layer's (l), and z is from the slab's highest atom under the layer alone. Atoms count as bonded within 1.22 times the sum of their covalent radii plus 0.1 Å, and hollows of different stacking aren't told apart. Wavenumbers are with the slab held still, so by the reduced mass the stretch of a bond to one of its atoms is too low, by up to about half where that atom is much the lighter. The layer is held still too, so the stretch of a heavy atom's bond to one of its light atoms can be several times too low. The layer's copies are spectators, and whatever the equation names is added to them. Every structure has that same count, which stay whole on the slab but are arranged anew, and its energy is taken against the layer alone, as its own search arranged it, which needn't be the lowest way. What is added can squeeze the spectators into the rest of a small cell, which can cost more than on a wide face at this coverage. Only a metal atom that is added, bare or in a complex, may bond to spectators, and not if one of its ligands is their like. Any other bond to one counts as another species, and so as another step. Whether such a layer would form, or last at a process's temperature, isn't tested here. Each reactant and product is at its lowest found, in a cell of its own with the whole layer. But SiH2I2* was sought by landing the free molecule, so a lower form may lie behind a barrier. A path may pass through such a form, and the values still count from the given one.", "the_layer_alone_in_rev-vdW-DF2": {"copies_by_their_bonds": {"Cl to 2 Ni": 4, "Cl to 1 Ni and 1 Si": 2}}, "search": "The learned potential PET-MAD began 18 scans and 40 guesses with the bonds half made, tried tops in 80 further arrangements of the spectators, and refined the lowest. DFT tried 3 of its lowest paths, and a lower one may exist. Moves between sites, of the spectators too, are taken to be faster than the step.", "known_errors": ["Against 15 barriers of small molecules on Ru, Rh, Ir and NiAl, derived from measurements (three are those of functionals that match molecular beams, one of them RPBE), the mean absolute error was 0.41 eV (46% of the mean size) in rev-vdW-DF2, 0.50 (55%) in r²SCAN+rVV10, 0.35 (39%) in optB88-vdW and 0.16 (18%) in RPBE. On average rev-vdW-DF2 put the 7 from the gas 0.56 eV (77%) too low, the 5 splittings on the surface 0.29 eV (31%) too low and the 3 recombinations 0.28 eV (22%) too high. In rev-vdW-DF2, 29 differences between them of over 0.2 eV (0.87 on average) were 58% off, and 86% had the right sign. So rev-vdW-DF2 missed our pass mark (0.2 eV and 25%, with differences under 50% off and 85% right in sign). RPBE met it. Trends between faces are barely tested. No measured case had a halogen, a precursor or a large ligand, or was on Mo or a silicide.", "That check is of clean faces. Among spectators only two values were checked, water's binding among O on Ru and CO's barrier to burning among O on Rh (with 0.44 of a layer, against the measured 0.5), and the mean absolute error was 0.18 eV (20% of the mean size) in rev-vdW-DF2, 0.33 (37%) in r²SCAN+rVV10, 0.18 (21%) in optB88-vdW and 0.27 (30%) in RPBE. These are too few for a pass.", "A lower arrangement may exist. A fragment that is no step's reactant has seldom had such a start.", "Of 161 random states and tops on covered faces, a search twice as long from another seed found one lower by over 0.1 eV for 29 (18%), by 1.12 eV at most, and only a higher one for 25. It found one for 1 of the 2 that had none.", "In 14 random cases with no spin in the narrower cells, VASP's r²SCAN+rVV10 gave the saddles' heights over their two ends within 0.008 eV of this program's on average (1.0% of their mean size), and 0.04 eV at worst."], "outcome": "The top is a saddle that was converged on DFT's forces, with a negative curvature along its mode. DFT relaxations from its two sides gave the structures before and after it. Those could stop at 0.05 eV/Å, so either may be a shelf and no true minimum.", "top_above_the_reactants_eV": {"covered": {"rev-vdW-DF2": 0.1, "r²SCAN+rVV10": 0.01, "optB88-vdW": 0.31, "RPBE": 0.23, "range": "0.30 eV, 185% of their mean size (0.30 eV without RPBE)"}, "clean": {"rev-vdW-DF2": 0.17, "r²SCAN+rVV10": 0.1, "optB88-vdW": 0.24, "RPBE": -0.07}}, "top_above_the_free_molecule_eV": {"covered": {"rev-vdW-DF2": -1.34, "r²SCAN+rVV10": -1.64, "optB88-vdW": -1.18, "RPBE": 0.24, "range": "1.88 eV, 171% of their mean size (0.46 eV without RPBE)", "signs": "differ, but only by RPBE's"}, "clean": {"rev-vdW-DF2": -2.46, "r²SCAN+rVV10": -2.76, "optB88-vdW": -2.28, "RPBE": -1.42}}, "top_above_the_products_eV": {"covered": {"rev-vdW-DF2": 0.76, "r²SCAN+rVV10": 0.81, "optB88-vdW": 0.78, "RPBE": 0.81, "range": "0.05 eV, 6% of their mean size (0.05 eV without RPBE)"}, "clean": {"rev-vdW-DF2": 0.45, "r²SCAN+rVV10": 0.55, "optB88-vdW": 0.4, "RPBE": 0.3}}, "reaction_energy_eV": {"covered": {"rev-vdW-DF2": -0.66, "r²SCAN+rVV10": -0.79, "optB88-vdW": -0.47, "RPBE": -0.58, "range": "0.32 eV, 51% of their mean size (0.32 eV without RPBE)", "signs": "agree"}}, "rise_of_the_top_from_the_clean_face_eV": {"rev-vdW-DF2": 1.12, "r²SCAN+rVV10": 1.12, "optB88-vdW": 1.1, "RPBE": 1.65, "range": "0.55 eV, 44% of their mean size (0.02 eV without RPBE)", "signs": "agree"}, "entrance": "PET-MAD pressed the molecule through the layer onto the slab and lifted it off in several ways, and DFT relaxed only the highest point of the lowest one or two, with the height of its centre held and springs that keep its bonds from stretching far, which can raise it. A point whose layer then moved by over 0.8 Å is passed over, so the easiest way in may be lower. It lay 1.8 Å from the slab, and at -0.91 eV against the free molecule in rev-vdW-DF2. So no clear barrier over the gas was seen, but the potential may hide one further in. The layer moved by up to 0.3 Å in that relaxation, so a point further in may lie higher.", "rates": {"about": "By transition-state theory, at kT/h over the highest in free energy of the top and the two sides, with no tunnelling, diffusion or count of equivalent paths. Where two fragments meet, a constant is per site, and is to be multiplied by both coverages. The adsorbate's atoms vibrate harmonically on a rigid slab, with imaginary modes and those under 50 cm⁻¹ raised to that, which understates the entropy of what is loosely bound. They leave out the layer's own vibrations and the entropy of its arrangements.", "°C": [200, 300, 400], "forward": {"rev-vdW-DF2_zero_point_change_to_the_top_eV": -0.05, "rev-vdW-DF2_prefactor_over_the_top_at_300_°C_per_s": "3.6e+12", "log10_rate_constant_per_s": {"rev-vdW-DF2": [12.0, 12.1, 12.2], "r²SCAN+rVV10": [12.9, 12.9, 12.9], "optB88-vdW": [9.8, 10.3, 10.6], "RPBE": [10.6, 11.0, 11.2], "range": [3.1, 2.6, 2.3], "range_without_RPBE": [3.1, 2.6, 2.3]}}, "backward": {"rev-vdW-DF2_zero_point_change_to_the_top_eV": -0.03, "rev-vdW-DF2_prefactor_over_the_top_at_300_°C_per_s": "6.6e+12", "log10_rate_constant_per_s": {"rev-vdW-DF2": [5.0, 6.4, 7.4], "r²SCAN+rVV10": [4.5, 6.0, 7.0], "optB88-vdW": [4.8, 6.2, 7.2], "RPBE": [4.5, 5.9, 7.0], "range": [0.5, 0.5, 0.4], "range_without_RPBE": [0.5, 0.4, 0.4]}}, "from_the_gas": {"about": "Of an ideal gas that is trapped at every collision, and then either leaves or takes this step, on 15 sites a nm². It assumes a free way to where the path begins, which may be a ready hole in the layer, so the real chance may be orders of magnitude lower.", "collisions_per_site_and_s_at_10_Pa": [4800.0, 4400.0, 4000.0], "log10_chance_per_collision_if_the_way_in_is_free": {"rev-vdW-DF2": [0.0, 0.0, 0.0], "r²SCAN+rVV10": [0.0, 0.0, 0.0], "optB88-vdW": [0.0, 0.0, 0.0], "RPBE": [-7.3, -6.7, -6.3], "range": [7.3, 6.7, 6.3], "range_without_RPBE": [0.0, 0.0, 0.0]}}}, "in_rev-vdW-DF2": {"apart": {"SiH2I2*": "I to 1 Ni; Si to 1 Ni; H to 1 Ni", "H*": "H to 2 Ni", "SiHI2*": "I to 2 Ni; Si to 2 Ni; H to 1 Ni"}, "along_the_path": {"before": {"eV_against_the_top_on_the_structures_mesh": -0.01, "parting_Si2–H4_Å": 1.67, "bonded": "Si to 2 Ni; H to 1 Ni (×2); I to 2 Ni"}, "top": {"eV_against_the_top_on_the_structures_mesh": 0.0, "parting_Si2–H4_Å": 1.8, "bonded": "Si to 2 Ni; H to 1 Ni (×2); I to 2 Ni"}, "after": {"eV_against_the_top_on_the_structures_mesh": -0.35, "parting_Si2–H4_Å": 2.73, "bonded": "Si to 2 Ni; H to 1 Ni; H to 2 Ni; I to 2 Ni"}}, "at_the_top": {"bonds_to_the_slab_Å": {"Si2–Ni(s)": [2.24, 2.31], "H3–Ni(s)": [1.6], "H4–Ni(s)": [1.56], "I5–Ni(s)": [2.63, 2.72]}, "own_bonds_Å": {"I1–Si2": 2.45, "Si2–H3": 1.63, "Si2–H4": 1.8, "Si2–I5": 2.65}, "bader_charge_e": 0.17, "bader_charges_e": {"I1": -0.4, "Si2": 1.48, "H3": -0.45, "H4": -0.26, "I5": -0.19}, "work_function_eV": {"the_layer_alone": 5.86, "with_it": 5.2}, "wavenumbers_cm-1": "227i 28 36 69 78 98 107 244 279 403 411 816 1165 1540 1565", "to_the_nearest_spectators_Å": ["H3–Cl(l) 2.49", "I5–Cl(l) 3.51", "Si2–Cl(l) 3.53"], "structure_Å": "I1 0.00 0.00 3.70; Si2 0.76 -0.64 1.46; H3 1.59 0.66 0.92; H4 0.26 -2.22 0.75; I5 2.90 -2.15 1.87; Ni(s) 0.93 0.52 -0.53; Ni(s) -0.77 -1.33 -0.02; Ni(s) 3.55 -1.99 -0.67; Ni(s) 1.87 -3.78 -0.05; Cl(l) 2.83 2.75 1.46; Cl(l) 5.47 0.20 1.42; Cl(l) -2.36 -2.27 1.36"}}, "notes": ["Where a top lies below the reactants or the products, the barrier is only the rise to the higher of those."], "doubts": ["Some of these results are doubtful; see the notes after them."], "notes_on_the_results": {"doubts": ["In rev-vdW-DF2 2 of 6 starts of SiH2I2* didn't stay as they were. The lowest of those became SiHI2* + H*, 0.22 eV below the given state, which may be short-lived.", "On PET-MAD 17 of 56 starts of SiH2I2* broke up, so it may split where it reaches the slab, as most of those starts put it in a ready hole in the layer. Its state is only the lowest that stayed whole.", "In rev-vdW-DF2 2 of 5 starts of SiH2I2* on the clean face didn't stay as they were. The lowest of those became SiHI2* + H*, 0.02 eV below the given state, which may be short-lived.", "On PET-MAD 56 of 112 starts of SiH2I2* on the clean face broke up, so it may split as it lands. Its state is only the lowest that stayed whole.", "In rev-vdW-DF2 1 of 6 starts of SiHI2* on the clean face didn't stay as they were. The lowest of those became SiHI* + I*, 0.05 eV below the given state, which may be short-lived."]}, "run_times": ["a search for a fragment's layers with the learned potential PET-MAD (86 atoms): 2,637 s on 16 vCPUs (AMD EPYC).", "anneals by molecular dynamics, and relaxations with a learned potential, and not DFT (78 atoms): 63 s on one shared H100.", "relaxations with a learned potential, and not DFT (78 atoms): 1 s on one shared H100.", "rev-vdW-DF2 relaxation of a slab in our DFT code, 5 runs (78 atoms): 54 to 76 s each on 16 vCPUs (AMD EPYC, Intel Xeon).", "rev-vdW-DF2 single point on a slab in our DFT code, with a search for lower electronic states, 4 runs (78 to 83 atoms): 24 to 383 s each on 16 vCPUs (AMD EPYC).", "a search for a fragment's poses with the learned potential PET-MAD (77 atoms): 854 s on 16 vCPUs (Intel Xeon).", "a search for a step's saddles with the learned potential PET-MAD, 2 runs (77 to 83 atoms): 469 to 1,588 s each on 16 vCPUs (AMD EPYC, Intel Xeon).", "a search for a fragment's poses among spectators with the learned potential PET-MAD (83 atoms): 624 s on 16 vCPUs (AMD EPYC).", "rev-vdW-DF2 search for a saddle and its ends in our DFT code, with the learned potential PET-MAD choosing the steps (83 atoms): 1,566 s on 16 vCPUs (Intel Xeon).", "r²SCAN+rVV10 single point on a slab in our DFT code, with a search for lower electronic states, 2 runs (78 to 83 atoms): 133 to 256 s each on 16 vCPUs (AMD EPYC, Intel Xeon).", "optB88-vdW single point on a slab in our DFT code, with a search for lower electronic states, 2 runs (78 to 83 atoms): 68 to 161 s each on 16 vCPUs (AMD EPYC, Intel Xeon).", "RPBE single point on a slab in our DFT code, with a search for lower electronic states, 2 runs (78 to 83 atoms): 35 to 60 s each on 16 vCPUs (AMD EPYC).", "rev-vdW-DF2 force constants of an adsorbate by finite differences in our DFT code (83 atoms): 380 s on 16 vCPUs (AMD EPYC)."]}